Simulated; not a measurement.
{"formula": "SnF4", "space_group": "Ccce", "property": "relaxed structure and formation energy", "method": {"name": "r²SCAN+rVV10", "program": "dft", "known_error": "On layered crystals in our tests, it missed measured formation enthalpies by 0.08 eV per atom and volumes by 1.9% on average; but in 131 F-rich crystals, r²SCAN+rVV10, mostly without a U, made every volume smaller than the measured one, by 6% on average. Its competing phases and elements may have used any of our builds. Put on one zero, their energies agreed within 0.13 meV per atom in nine of ten, but about one magnetic run in fifty ended in another state."}, "notes": ["The values with spin–orbit coupling rest on a further run, with no atom moved. All the others leave it out.", "The hull is built from a list of measured and predicted phases of these elements, in the same method. Most of those were relaxed by a learned potential and then loosely by DFT, which in a few left the potential's cell as it was.", "The formation energy is relative to grey Sn and F₂ molecules.", "The gap of a halide in r²SCAN+rVV10 is typically 25 to 35% too narrow, by our tests."], "values": {"formation_energy_eV_per_atom": -2.619, "energy_above_hull_meV_per_atom": 54, "cohesive_energy_eV_per_atom": 4.02, "band_gap_eV": 4.13, "gap_is_direct": true, "least_direct_gap_eV": 4.13, "density_g_per_cm3": 5.57, "volume_Å3_per_atom": 11.6, "magnetic_order": "none", "formation_energy_with_spin_orbit_eV_per_atom": -2.614, "band_gap_with_spin_orbit_eV": 4.13, "least_direct_gap_with_spin_orbit_eV": 4.13, "dimensions_of_bonding": 2, "is_polar": false, "nearest_neighbours_Å": {"Sn–F": 2.07}, "neighbours": {"Sn": "8 F (4 at 2.07 and 4 at 2.11 Å)", "F": "2 Sn at 2.07 and 2.11 Å (111° apart)"}, "shortest_distances_of_other_pairs_Å": {"Sn–Sn": 3.44}, "lowest_mixture_of_other_formulas": [{"formula": "SnF3", "space_group": "C2/c", "share_of_atoms": 0.8, "formation_energy_eV_per_atom": -2.645, "structure_is_by_analogy": true}, {"formula": "F2", "space_group": "Cmce", "share_of_atoms": 0.2, "formation_energy_eV_per_atom": -0.092, "structure_is_from": "the Materials Project"}], "energy_above_that_mixture_meV_per_atom": -485}, "measured": ["Measured on SnF4 (I4/mmm): cohesive energy 3.69 eV per atom (heats of formation).", "Measured on SnF4 (tetragonal, I4/mmm): density 4.78 g/cm³.", "Measured on SnF4 (tetragonal, I4/mmm): density 4.78 g/cm³ (298 K).", "Measured on SnF4 (I4/mmm): formation enthalpy -1188 kJ/mol (298.15 K).", "Measured on SnF4 (I4/mmm): formation enthalpy -1171 kJ/mol.", "Measured on SnF4 (I4/mmm): volume 13.01 Å³/atom (diffraction)."], "structure": {"origin_choice": 2, "cell": {"a": 4.89, "b": 9.775, "c": 4.853}, "sites": [["Sn", "4a", 0, 0.25, 0.25], ["F", "16i", 0.183, 0.1378, 0.5613]], "relaxed_in": "r²SCAN+rVV10", "before_relaxation": {"source": "a calculated one from the Open Quantum Materials Database", "space_group": "P2/c", "cell": {"a": 4.753, "b": 4.927, "c": 4.832, "beta": 106.4}, "sites": [["Sn", "2e", 0, 0.2489, 0.25], ["F", "4g", 0.2427, 0.429, 0.6201], ["F", "4g", 0.2443, 0.0742, 0.0084]]}}, "notes_on_the_results": {"notes": ["DFT reaches this structure both by itself and after a learned potential has taken the relaxation's first steps. No distortion of lower symmetry was looked for, except any that an order of spins or orbitals brings, so the crystal may be unstable against one.", "The crystal's relaxation began in space group P2/c with 10 atoms in the primitive cell, and ended within 0.03 Å of the higher symmetry of space group Ccce.", "Through its 8 F, Sn shares edges with 4 Sn.", "The strongest bonds, judged by their lengths, form layers, and the shortest contact between those is F–F at 2.77 Å.", "The crystal lies 54 meV per atom above another structure of this formula, a measured one (COD 1528582) in space group I4/mmm. That structure has a formation energy of −2.673 eV per atom and 12.7 Å³ per atom, and is listed with 5 atoms in its primitive cell. On its own mesh of k-points, that structure's gap is 4.2 eV in r²SCAN+rVV10.", "No moments survive from a start with parallel spins.", "The band gap is direct, at Γ."]}, "run_times": {"relaxation_and_ground_state": ["The learned potential PET-MAD, first guess at the structure, which DFT may not use (10 atoms): 13 s on 4 vCPUs (Intel Xeon).", "r²SCAN+rVV10 single point, 3 runs (10 atoms): from 7 s (48 k-points) to 14 s (80 k-points, spin-polarised) on 4 vCPUs, summing to 34 s.", "r²SCAN+rVV10 relaxation, 3 runs (10 atoms): from 4 s (96 k-points, 2 steps) to 12 s (336 k-points, 2 steps) on 16 vCPUs, summing to 28 s.", "r²SCAN+rVV10 relaxation, 2 runs (10 atoms, 48 k-points): 7 s (2 steps) and 20 s (11 steps) on 4 vCPUs.", "r²SCAN+rVV10 single point with band energies (10 atoms, 96 k-points, bands at 180 k-points): 6 s on 16 vCPUs (Intel Xeon).", "r²SCAN+rVV10 single point with band energies (10 atoms, 96 k-points, bands at 5 k-points): 9 s on 4 vCPUs (Intel Xeon).", "r²SCAN+rVV10+SOC single point with band energies (10 atoms, 48 k-points, bands at 12 k-points): 10 s on 16 vCPUs (Intel Xeon).", "Together these used 17 vCPU-minutes."]}}